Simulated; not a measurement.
{"formula": "Mo5RhIr4", "space_group": "P4/mmm", "property": "relaxed structure and formation energy", "method": {"name": "r²SCAN", "program": "dft", "known_error": "On alloys and other crystals with few anions or none in our tests, it missed measured formation enthalpies by 0.05 eV per atom and volumes by 1.5% on average. Its competing phases and elements may have used any of our builds. Put on one zero, their energies agreed within 0.13 meV per atom in nine of ten, but about one magnetic run in fifty ended in another state."}, "notes": ["A learned potential took the relaxation's first steps, and DFT finished it. No distortion of lower symmetry was looked for, except any that an order of spins or orbitals brings, so the crystal may be unstable against one.", "The values with spin–orbit coupling rest on a further run, with no atom moved. All the others leave it out.", "The hull is built from a list of measured and predicted phases of these elements, in the same method. Most of those were relaxed by a learned potential and then loosely by DFT, which in a few left the potential's cell as it was.", "In our tests the cohesive energies of 22 transition metals missed by 0.4 eV per atom on average, and a compound carries its elements' errors in proportion.", "The states at the Fermi level are averaged over about 0.1 eV.", "A label such as Mo1 counts that element's sites, in the structure's order.", "The formation energy is relative to bcc Mo, fcc Rh and fcc Ir.", "Our list of phases has no other structure of this formula, so none was compared."], "structure": {"cell": {"a": 2.747, "c": 19.482}, "sites": [["Mo", "1a", 0, 0, 0], ["Mo", "2g", 0, 0, 0.2002], ["Mo", "2g", 0, 0, 0.4003], ["Rh", "1d", 0.5, 0.5, 0.5], ["Ir", "2h", 0.5, 0.5, 0.1002], ["Ir", "2h", 0.5, 0.5, 0.3007]], "relaxed_in": "r²SCAN", "before_relaxation": {"source": "a calculated one from the Alexandria database", "space_group": "P4/mmm", "cell": {"a": 2.763, "c": 19.674}, "sites": [["Mo", "1a", 0, 0, 0], ["Mo", "2g", 0, 0, 0.2001], ["Mo", "2g", 0, 0, 0.4], ["Rh", "1d", 0.5, 0.5, 0.5], ["Ir", "2h", 0.5, 0.5, 0.1001], ["Ir", "2h", 0.5, 0.5, 0.3005]]}}, "values": {"formation_energy_eV_per_atom": -0.289, "energy_above_hull_meV_per_atom": 21, "cohesive_energy_eV_per_atom": 6.5, "band_gap_eV": 0.0, "states_at_fermi_level_per_eV_per_atom": 0.46, "unenhanced_sommerfeld_coefficient_mJ_per_K2_per_mol_of_atoms": 1.08, "density_g_per_cm3": 15.27, "volume_Å3_per_atom": 14.7, "magnetic_order": "none", "formation_energy_with_spin_orbit_eV_per_atom": -0.289, "band_gap_with_spin_orbit_eV": 0.0, "states_at_fermi_level_with_spin_orbit_per_eV_per_atom": 0.47, "dimensions_of_bonding": 3, "is_polar": false, "nearest_neighbours_Å": {"Mo–Ir": 2.74, "Ir–Ir": 2.75, "Mo–Mo": 2.75, "Rh–Rh": 2.75}, "neighbours": {"Mo1": "4 Mo at 2.75 Å and 8 Ir at 2.75 Å [cuboctahedron]", "Mo2": "4 Mo at 2.75 Å and 8 Ir (4 at 2.75 and 4 at 2.76 Å) [cuboctahedron]", "Mo3": "4 Ir at 2.74 Å, 4 Mo at 2.75 Å and 4 Rh at 2.75 Å [cuboctahedron]", "Rh": "4 Rh at 2.75 Å and 8 Mo at 2.75 Å [cuboctahedron]", "Ir1": "4 Ir at 2.75 Å and 8 Mo at 2.75 Å [cuboctahedron]", "Ir2": "8 Mo (4 at 2.74 and 4 at 2.76 Å) and 4 Ir at 2.75 Å [cuboctahedron]"}, "shortest_distances_of_other_pairs_Å": {"Rh–Ir": 3.88}, "lowest_mixture_of_other_formulas": [{"formula": "MoIr", "space_group": "Pmma", "share_of_atoms": 0.8, "formation_energy_eV_per_atom": -0.34, "structure_is_from": "the Materials Project"}, {"formula": "MoRh2", "space_group": "Pnma", "share_of_atoms": 0.15, "formation_energy_eV_per_atom": -0.256, "structure_is_from": "Alexandria"}, {"formula": "Mo", "share_of_atoms": 0.05}], "energy_above_that_mixture_meV_per_atom": 21}, "notes_on_the_results": {"notes": ["No lower state came from starting with parallel spins."]}, "run_times": {"relaxation_and_ground_state": ["The learned potential PET-MAD, first guess at the structure, which DFT may not use (10 atoms): 17 s on 4 vCPUs (Intel Xeon).", "r²SCAN single point, 5 runs (10 atoms): from 6 s (72 k-points, spin-polarised) to 45 s (676 k-points) on 4 vCPUs, summing to 2.0 min.", "r²SCAN relaxation (10 atoms, 256 k-points, 5 steps): 10 s on 4 vCPUs (AMD EPYC).", "r²SCAN single point with band energies (10 atoms, 288 k-points, bands at 177 k-points): 8 s on 16 vCPUs (AMD EPYC).", "r²SCAN single point with density of states (10 atoms, 162 k-points, 1,296-point k-mesh for the density of states): 10 s on 4 vCPUs (AMD EPYC).", "r²SCAN+SOC single point with density of states (10 atoms, 162 k-points, 1,296-point k-mesh for the density of states): 14 s on 16 vCPUs (AMD EPYC).", "Together these used 17 vCPU-minutes."]}}